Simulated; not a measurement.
{"material": "LaInO₃/BaZr₀.₂₅Ti₀.₇₅O₃ on Ba₀.₅Pb₀.₅SnO₃(001)", "family": "junctions of perovskite oxides", "design": {"substrate": "Ba0.5Pb0.5SnO3", "face": "001", "first": "LaInO3", "second": "BaZr0.25Ti0.75O3"}, "junction": "LaInO₃/BaZr₀.₂₅Ti₀.₇₅O₃ on Ba₀.₅Pb₀.₅SnO₃(001)", "structure": "perovskite", "substrate": "Ba₀.₅Pb₀.₅SnO₃", "face": "(001)", "method": {"program": "dft", "version": "0.2.0 for most permittivities and relaxations of superlattices", "settings": "PAW at 520 eV. Each layer is relaxed in r²SCAN as a strained bulk crystal. Its band edges are those of a dielectric-dependent hybrid, which is PBE0 with its share of exact exchange set once to the inverse of the layer's electronic permittivity in r²SCAN. r²SCAN adds the shifts from a finer k-mesh and from spin–orbit coupling. The potentials at the atoms of an r²SCAN superlattice line up the two layers, whose middles are held while the interfaces relax, and the barriers are the mean of its two interfaces'."}, "check_against_measurements": {"summary": "The barrier for holes was compared with five measured junctions (Schafranek et al., 2011; Treske et al., 2015; Baniecki et al., 2017; Kim et al., 2019; Hoffmann et al., 2026), which are too few for a verdict. Two of the five are photoemission values that their authors think 0.3 and 0.4 eV too small, and two more junctions were left out since laboratories disagree. Its mean error was 0.58 eV in a value, more than the measured values' mean size of 0.34 eV, and 0.43 eV in a change between two junctions, which beats predicting no change (0.73 eV) only through one of the five. Two barriers calculated as 1.1 eV were measured as 0.16 and 0.30 eV, and one calculated as −0.54 eV as 0.15 eV. HSE06, which hadn't been chosen beforehand, did better on the same five, with 0.37 eV in a value and 0.16 eV in a change. The barrier for electrons did worse than predicting no change, with a mean error of 1.2 eV on six junctions, whose values were derived from valence offsets and gaps, or from tunnelling fits that their authors call underestimates (Kim et al., 2017 and 2019; Cho et al., 2021). Alloys and the gaps are unchecked.", "properties": {"barrier for holes": {"bar": "missed, with too few cases, an error in a change of 0.43 eV, against a bar of 0.35 and 0.73 for predicting no change, and an error in a value of 0.58 eV, against a bar of 0.17", "least_change_taken_as_resolved": "0.75 eV"}}, "failed": {"barrier for electrons": "an error in a change of 0.83 eV, against a bar of 0.13 and 0.27 for predicting no change"}}, "warnings": "An alloy is one small ordered cell, the interfaces are undoped, and the atoms don't vibrate. Whether a layer could be grown, or would relax its strain, separate or take another structure, is untested. Each bulk layer keeps a centre of inversion, so a ferroelectric is calculated unpolarised. The superlattice's free planes can polarise. In five junctions with a titanate, barring their moves in the plane changed the r²SCAN line-up by up to 0.05 eV. Relaxed in the DFT code's r²SCAN, eleven alloys' lattice constants lay from 0.1% below to 0.8% above the interpolated ones, so an alloy's strains can be out by that much. Two B cations in equal amounts are in rock-salt order, whose gap may be far from a random alloy's. The layers share an AO plane at one interface and a BO₂ plane at the other, and the barriers are the mean of the two. Those planes leave no charge even where the cations' valences differ, so any electron gas is left out.", "definitions": "The barrier for electrons is the second layer's conduction edge less the first's, and that for holes is the first's valence edge less the second's. Of the four methods, the last is the result, and the only one that the check against measurements speaks of. The substrate only sets the lattice in the plane. Strain is positive under tension, against a lattice that in an alloy is interpolated linearly between calculated ones.", "barriers_from_the_first_layer_into_the_second_eV": {"r²SCAN": {"electrons": -1.514, "holes": 0.148}, "HSE06": {"electrons": -1.325, "holes": 0.211}, "dielectric-dependent hybrid": {"electrons": -1.45, "holes": -0.044}, "that hybrid with spin–orbit coupling": {"electrons": -1.454, "holes": -0.046}}, "calculated_alignment": "between straddling and staggered, as one barrier is under 0.1 eV", "layers": [{"material": "LaInO₃", "is_an_ordered_model_of_an_alloy": false, "strains_along_the_cell_vectors_in_the_plane_percent": [-0.65, -0.65], "principal_strains_in_the_plane_percent": [-0.65, -0.65], "strain_along_the_growth_percent": 0.68, "mean_bonds_A": {"In–O": 2.164}, "mean_B_O_B_angles_degrees": {"in the plane": 144.9, "across the plane": 143.2}, "electronic_permittivity_r2scan": 4.47, "share_of_exact_exchange": 0.224, "orbitals_of_the_edges_r2scan": {"valence": {"O 2p": 0.935, "In 4d": 0.055, "La 4f": 0.008}, "conduction": {"O 2s": 0.248, "O 2p": 0.158, "In 5s": 0.339, "La 5s": 0.022, "La 6s": 0.222, "La 4f": 0.009}}, "gap_eV": {"r²SCAN": 3.513, "HSE06": 4.335, "dielectric-dependent hybrid": 4.824, "that hybrid with spin–orbit coupling": 4.824}, "structure_before_relaxing_A": {"symbols": ["O", "O", "O", "O", "O", "O", "O", "O", "O", "O", "O", "O", "In", "In", "In", "In", "La", "La", "La", "La"], "cell": [[5.801, 0.0, 0.0], [0.0, 5.801, 0.0], [0.0, 0.0, 8.289411]], "positions": [[1.305225, 1.595275, -0.20725], [4.205725, 1.305225, 0.20725], [1.595275, 4.495775, -0.20725], [4.495775, 4.205725, 0.20725], [0.290029, 0.0, 2.072353], [2.610471, 2.9005, 2.072353], [1.305225, 1.595275, 4.351955], [4.205725, 1.305225, 3.937455], [1.595275, 4.495775, 4.351955], [4.495775, 4.205725, 3.937455], [-0.290029, 0.0, 6.217058], [3.190529, 2.9005, 6.217058], [0.0, 0.0, 0.0], [2.9005, 2.9005, 0.0], [0.0, 0.0, 4.144705], [2.9005, 2.9005, 4.144705], [2.9005, 0.0, 2.072353], [0.0, 2.9005, 2.072353], [2.9005, 0.0, 6.217058], [0.0, 2.9005, 6.217058]]}, "structure_after_relaxing_A": {"symbols": ["O", "O", "O", "O", "O", "O", "O", "O", "O", "O", "O", "O", "In", "In", "In", "In", "La", "La", "La", "La"], "cell": [[5.801, 0.0, 0.0], [0.0, 5.801, 0.0], [0.0, 0.0, 8.313317]], "positions": [[1.157024, 1.741187, 7.812412], [4.057524, 1.159313, 0.500905], [1.743476, 4.641687, 7.812412], [4.643976, 4.059813, 0.500905], [0.64732, 0.242426, 2.078329], [2.25318, 3.142926, 2.078329], [1.157024, 1.741187, 4.657564], [4.057524, 1.159313, 3.655753], [1.743476, 4.641687, 4.657564], [4.643976, 4.059813, 3.655753], [5.15368, -0.242426, 6.234988], [3.54782, 2.658074, 6.234988], [0.0, -0.0, -0.0], [2.9005, 2.9005, -0.0], [-0.0, -0.0, 4.156658], [2.9005, 2.9005, 4.156658], [2.97641, -0.270816, 2.078329], [-0.07591, 2.629684, 2.078329], [2.82459, 0.270816, 6.234988], [0.07591, 3.171316, 6.234988]]}}, {"material": "BaZr₀.₂₅Ti₀.₇₅O₃", "is_an_ordered_model_of_an_alloy": true, "strains_along_the_cell_vectors_in_the_plane_percent": [1.36, 1.36], "principal_strains_in_the_plane_percent": [1.36, 1.36], "strain_along_the_growth_percent": -0.84, "mean_bonds_A": {"Zr–O": 2.105, "Ti–O": 2.013}, "mean_B_O_B_angles_degrees": {"in the plane": 180.0, "across the plane": 180.0}, "electronic_permittivity_r2scan": 5.57, "share_of_exact_exchange": 0.18, "orbitals_of_the_edges_r2scan": {"valence": {"O 2p": 0.998}, "conduction": {"Zr 4d": 0.006, "Ti 3d": 0.994}}, "gap_eV": {"r²SCAN": 2.147, "HSE06": 3.22, "dielectric-dependent hybrid": 3.33, "that hybrid with spin–orbit coupling": 3.325}, "structure_before_relaxing_A": {"symbols": ["O", "O", "O", "O", "O", "O", "O", "O", "O", "O", "O", "O", "Zr", "Ti", "Ti", "Ti", "Ba", "Ba", "Ba", "Ba"], "cell": [[5.801, 0.0, 0.0], [0.0, 5.801, 0.0], [0.0, 0.0, 8.028524]], "positions": [[1.305225, 1.595275, -0.200702], [4.205725, 1.305225, 0.200702], [1.595275, 4.495775, -0.200702], [4.495775, 4.205725, 0.200702], [0.290066, 0.0, 2.007131], [2.610434, 2.9005, 2.007131], [1.305225, 1.595275, 4.214964], [4.205725, 1.305225, 3.81356], [1.595275, 4.495775, 4.214964], [4.495775, 4.205725, 3.81356], [-0.290066, 0.0, 6.021393], [3.190566, 2.9005, 6.021393], [0.0, 0.0, 0.0], [2.9005, 2.9005, 0.0], [0.0, 0.0, 4.014262], [2.9005, 2.9005, 4.014262], [2.9005, 0.0, 2.007131], [0.0, 2.9005, 2.007131], [2.9005, 0.0, 6.021393], [0.0, 2.9005, 6.021393]]}, "structure_after_relaxing_A": {"symbols": ["O", "O", "O", "O", "O", "O", "O", "O", "O", "O", "O", "O", "Zr", "Ti", "Ti", "Ti", "Ba", "Ba", "Ba", "Ba"], "cell": [[5.801, 0.0, 0.0], [0.0, 5.801, 0.0], [-0.000294, 0.000324, 8.026002]], "positions": [[1.495883, 1.496368, 8.02611], [4.304866, 1.496085, -9.3e-05], [1.49584, 4.30524, 8.026095], [4.304824, 4.304956, -0.000107], [-0.000129, 0.000219, 2.084481], [2.900381, 2.900705, 2.033558], [1.4515, 1.451948, 4.012871], [4.349178, 1.45191, 4.013112], [1.451528, 4.349414, 4.012891], [4.349206, 4.349376, 4.013132], [5.800836, 0.000105, 5.941521], [2.900325, 2.900619, 5.992444], [0.0, 0.0, -0.0], [2.9005, 2.9005, -0.0], [-0.000147, 0.000162, 4.013001], [2.900353, 2.900662, 4.013001], [2.900479, 0.000103, 2.051956], [-0.000223, 2.900648, 2.051774], [2.900228, 0.000221, 5.974046], [-7.1e-05, 2.900676, 5.974228]]}}], "superlattice": {"thicknesses_A": {"BaZr₀.₂₅Ti₀.₇₅O₃": 22.1, "LaInO₃": 27.0}, "atoms_held": [1, 3, 6, 8, 11, 14, 17, 20, 23, 26, 29, 31, 34, 36, 39, 42, 45, 48, 51, 53, 56, 59, 63, 66, 70, 73, 76, 79, 82, 85, 89, 92, 95, 98, 102, 105, 108, 111, 115, 118], "structure_before_relaxing_A": {"symbols": ["O", "O", "O", "O", "O", "O", "O", "O", "O", "O", "O", "O", "O", "O", "O", "O", "O", "O", "O", "O", "O", "O", "O", "O", "O", "O", "O", "O", "O", "O", "O", "O", "O", "Zr", "Zr", "Zr", "Ti", "Ti", "Ti", "Ti", "Ti", "Ti", "Ti", "Ti", "Ba", "Ba", "Ba", "Ba", "Ba", "Ba", "Ba", "Ba", "Ba", "Ba", "Ba", "O", "O", "O", "O", "O", "O", "O", "O", "O", "O", "O", "O", "O", "O", "O", "O", "O", "O", "O", "O", "O", "O", "O", "O", "O", "O", "O", "O", "O", "O", "O", "O", "O", "O", "O", "O", "O", "O", "O", "In", "In", "In", "In", "In", "In", "In", "In", "In", "In", "In", "In", "In", "La", "La", "La", "La", "La", "La", "La", "La", "La", "La", "La", "La", "La"], "cell": [[5.801, 0.0, 0.0], [0.0, 5.801, 0.0], [-0.000808, 0.000891, 49.089786]], "positions": [[1.496177, 1.496044, 0.000108], [1.495883, 1.496368, 8.02611], [1.495589, 1.496692, 16.052112], [4.304572, 1.496409, 8.025909], [4.304278, 1.496733, 16.051911], [1.496134, 4.304916, 9.3e-05], [1.49584, 4.30524, 8.026095], [1.495546, 4.305564, 16.052097], [4.30453, 4.30528, 8.025895], [4.304236, 4.305604, 16.051897], [5.800871, 0.000219, 2.084481], [5.800577, 0.000543, 10.110483], [5.800283, 0.000867, 18.136485], [2.900381, 2.900705, 2.033558], [2.900087, 2.901029, 10.05956], [2.899793, 2.901353, 18.085562], [1.4515, 1.451948, 4.012871], [1.451206, 1.452272, 12.038873], [1.450912, 1.452596, 20.064875], [4.349178, 1.45191, 4.013112], [4.348884, 1.452234, 12.039114], [4.34859, 1.452558, 20.065116], [1.451528, 4.349414, 4.012891], [1.451234, 4.349738, 12.038893], [1.45094, 4.350062, 20.064895], [4.349206, 4.349376, 4.013132], [4.348912, 4.3497, 12.039134], [4.348618, 4.350024, 20.065136], [5.800836, 5.801105, 5.941521], [5.800542, 0.000429, 13.967523], [2.900325, 2.900619, 5.992444], [2.900031, 2.900943, 14.018446], [2.899737, 2.901267, 22.044448], [-0.0, -0.0, -0.0], [5.800706, 0.000324, 8.026002], [5.800412, 0.000648, 16.052004], [2.900206, 2.900824, 8.026002], [2.899912, 2.901148, 16.052004], [5.800853, 0.000162, 4.013001], [5.800559, 0.000486, 12.039003], [5.800265, 0.00081, 20.065005], [2.900353, 2.900662, 4.013001], [2.900059, 2.900986, 12.039003], [2.899765, 2.90131, 20.065005], [2.900479, 0.000103, 2.051956], [2.900185, 0.000427, 10.077958], [2.899891, 0.000751, 18.10396], [5.800777, 2.900648, 2.051774], [5.800483, 2.900972, 10.077776], [5.800189, 2.901296, 18.103778], [2.900228, 0.000221, 5.974046], [2.899934, 0.000545, 14.000048], [-7.1e-05, 2.900676, 5.974228], [5.800635, 2.901, 14.00023], [5.800341, 2.901324, 22.026232], [1.156216, 1.742078, 23.64893], [1.156216, 1.742078, 31.962247], [1.156216, 1.742078, 40.275564], [4.056716, 1.160204, 24.65074], [4.056716, 1.160204, 32.964057], [4.056716, 1.160204, 41.277374], [4.057524, 1.159313, 0.500905], [1.742668, 4.642578, 23.64893], [1.742668, 4.642578, 31.962247], [1.742668, 4.642578, 40.275564], [4.643168, 4.060704, 24.65074], [4.643168, 4.060704, 32.964057], [4.643168, 4.060704, 41.277374], [4.643976, 4.059813, 0.500905], [0.646511, 0.243317, 26.228164], [0.646511, 0.243317, 34.541481], [0.646511, 0.243317, 42.854798], [2.252371, 3.143817, 26.228164], [2.252371, 3.143817, 34.541481], [2.252371, 3.143817, 42.854798], [1.156216, 1.742078, 28.807399], [1.156216, 1.742078, 37.120716], [1.156216, 1.742078, 45.434033], [4.056716, 1.160204, 27.805588], [4.056716, 1.160204, 36.118905], [4.056716, 1.160204, 44.432222], [1.742668, 4.642578, 28.807399], [1.742668, 4.642578, 37.120716], [1.742668, 4.642578, 45.434033], [4.643168, 4.060704, 27.805588], [4.643168, 4.060704, 36.118905], [4.643168, 4.060704, 44.432222], [5.152872, 5.559465, 22.071506], [5.152872, 5.559465, 30.384823], [5.152872, 5.559465, 38.69814], [5.152872, 5.559465, 47.011457], [3.547012, 2.658965, 30.384823], [3.547012, 2.658965, 38.69814], [3.547012, 2.658965, 47.011457], [5.800192, 0.000891, 24.149835], [5.800192, 0.000891, 32.463152], [5.800191, 0.000891, 40.776469], [2.899692, 2.901391, 24.149835], [2.899692, 2.901391, 32.463152], [2.899692, 2.901391, 40.776469], [2.9005, 2.9005, 0.0], [5.800192, 0.000891, 28.306493], [5.800192, 0.000891, 36.61981], [5.800192, 0.000891, 44.933127], [2.899692, 2.901391, 28.306493], [2.899692, 2.901391, 36.61981], [2.899692, 2.901391, 44.933127], [2.975602, 5.531075, 26.228164], [2.975602, 5.531075, 34.541481], [2.975602, 5.531075, 42.854798], [5.724282, 2.630575, 26.228164], [5.724282, 2.630575, 34.541481], [5.724282, 2.630575, 42.854798], [2.823782, 0.271707, 22.071506], [2.823782, 0.271707, 30.384823], [2.823782, 0.271707, 38.69814], [2.823782, 0.271707, 47.011457], [0.075101, 3.172207, 30.384823], [0.075101, 3.172207, 38.69814], [0.075101, 3.172207, 47.011457]]}, "structure_after_relaxing_A": {"symbols": ["O", "O", "O", "O", "O", "O", "O", "O", "O", "O", "O", "O", "O", "O", "O", "O", "O", "O", "O", "O", "O", "O", "O", "O", "O", "O", "O", "O", "O", "O", "O", "O", "O", "Zr", "Zr", "Zr", "Ti", "Ti", "Ti", "Ti", "Ti", "Ti", "Ti", "Ti", "Ba", "Ba", "Ba", "Ba", "Ba", "Ba", "Ba", "Ba", "Ba", "Ba", "Ba", "O", "O", "O", "O", "O", "O", "O", "O", "O", "O", "O", "O", "O", "O", "O", "O", "O", "O", "O", "O", "O", "O", "O", "O", "O", "O", "O", "O", "O", "O", "O", "O", "O", "O", "O", "O", "O", "O", "O", "In", "In", "In", "In", "In", "In", "In", "In", "In", "In", "In", "In", "In", "La", "La", "La", "La", "La", "La", "La", "La", "La", "La", "La", "La", "La"], "cell": [[5.801, 0.0, 0.0], [0.0, 5.801, 0.0], [-0.000808, 0.000891, 49.089786]], "positions": [[1.200216, 1.6769, -0.468267], [1.495883, 1.496368, 8.02611], [1.480049, 1.489327, 16.048527], [4.304572, 1.496409, 8.025909], [4.300583, 1.496846, 16.081393], [1.658749, 4.633619, -0.467462], [1.49584, 4.30524, 8.026095], [1.486976, 4.30835, 16.032702], [4.30453, 4.30528, 8.025895], [4.298971, 4.300232, 16.07156], [5.935328, -0.018399, 2.047138], [5.800577, 0.000543, 10.110483], [5.81708, -0.02863, 18.159232], [2.766912, 2.868833, 2.126663], [2.900087, 2.901029, 10.05956], [2.809504, 2.918279, 18.060124], [1.417003, 1.370043, 4.078029], [1.451206, 1.452272, 12.038873], [1.407867, 1.372383, 20.188837], [4.420658, 1.368382, 3.989249], [4.348884, 1.452234, 12.039114], [4.290665, 1.498514, 19.946873], [1.468183, 4.283009, 4.080587], [1.451234, 4.349738, 12.038893], [1.408028, 4.438936, 20.22232], [4.282233, 4.279132, 3.995492], [4.348912, 4.3497, 12.039134], [4.232402, 4.343401, 20.037944], [5.7775, 5.754678, 5.951469], [5.800542, 0.000429, 13.967523], [2.911971, 2.870295, 6.031602], [2.900031, 2.900943, 14.018446], [3.047779, 2.700971, 21.952373], [-0.059995, 0.038115, -0.059828], [5.800706, 0.000324, 8.026002], [5.813516, 0.007886, 16.060125], [2.900206, 2.900824, 8.026002], [2.90602, 2.915066, 16.060459], [5.827483, 0.157912, 4.021321], [5.800559, 0.000486, 12.039003], [5.939325, 0.017661, 20.111929], [2.866549, 3.064152, 4.028478], [2.900059, 2.900986, 12.039003], [3.078463, 2.919749, 20.060049], [2.902516, 0.018735, 2.096779], [2.900185, 0.000427, 10.077958], [2.924615, 0.008015, 18.072057], [5.78551, 2.924467, 2.101151], [5.800483, 2.900972, 10.077776], [5.844303, 2.908524, 18.087118], [2.909401, 0.036553, 6.01442], [2.899934, 0.000545, 14.000048], [-0.01552, 2.932942, 6.015057], [5.800635, 2.901, 14.00023], [5.846901, 2.973044, 22.076715], [1.15548, 1.755641, 23.970322], [1.156216, 1.742078, 31.962247], [1.159107, 1.746135, 40.266882], [4.060431, 1.106928, 24.401703], [4.056716, 1.160204, 32.964057], [4.063561, 1.172347, 41.267261], [4.078209, 1.15597, 0.065548], [1.909806, 4.751638, 23.685121], [1.742668, 4.642578, 31.962247], [1.741437, 4.645263, 40.265706], [4.683956, 4.037648, 24.552254], [4.643168, 4.060704, 32.964057], [4.639183, 4.072533, 41.269386], [4.685816, 4.091389, 0.069327], [0.642777, 0.179432, 26.249696], [0.646511, 0.243317, 34.541481], [0.657858, 0.253885, 42.820173], [2.306994, 3.187043, 26.235232], [2.252371, 3.143817, 34.541481], [2.249485, 3.154355, 42.824626], [1.177069, 1.740744, 28.783547], [1.156216, 1.742078, 37.120716], [1.14778, 1.756441, 45.393687], [4.082176, 1.179096, 27.726542], [4.056716, 1.160204, 36.118905], [4.055392, 1.155204, 44.414744], [1.739684, 4.626898, 28.842945], [1.742668, 4.642578, 37.120716], [1.757149, 4.664396, 45.399959], [4.664797, 4.062366, 27.77702], [4.643168, 4.060704, 36.118905], [4.66155, 4.059043, 44.423834], [5.418871, 5.814063, 21.965739], [5.149908, 5.56482, 30.379962], [5.152872, 5.559465, 38.69814], [5.252591, 5.638385, 46.961695], [3.562378, 2.652018, 30.380181], [3.547012, 2.658965, 38.69814], [3.49199, 2.704049, 46.915932], [5.887729, -0.042208, 24.153384], [5.800192, 0.000891, 32.463152], [5.80153, 0.006544, 40.759494], [2.893363, 2.897546, 24.155015], [2.899692, 2.901391, 32.463152], [2.901041, 2.907644, 40.760182], [2.923443, 2.95164, -0.064613], [5.802687, -0.003893, 28.304539], [5.800192, 0.000891, 36.61981], [5.824803, 0.005818, 44.878363], [2.93302, 2.916595, 28.302123], [2.899692, 2.901391, 36.61981], [2.883406, 2.911266, 44.879908], [2.997082, 5.558654, 26.144471], [2.975602, 5.531075, 34.541481], [2.983289, 5.539484, 42.833941], [5.78997, 2.617563, 26.197156], [5.724282, 2.630575, 34.541481], [5.721858, 2.636047, 42.833879], [2.990288, 0.18528, 22.034019], [2.820698, 0.270852, 30.381853], [2.823782, 0.271707, 38.69814], [2.861271, 0.288268, 46.97599], [0.095002, 3.173445, 30.367454], [0.075101, 3.172207, 38.69814], [0.032569, 3.158676, 46.971669]]}}, "run_times": ["r²SCAN relaxation of a strained layer in the DFT code, 4 runs (20 atoms): 35 to 48 s each on 16 vCPUs (AMD EPYC).", "r²SCAN bands and permittivity of a strained layer in the DFT code, 2 runs (20 atoms): 67 to 102 s each on 16 vCPUs (AMD EPYC).", "r²SCAN, HSE06, dielectric-dependent hybrid and spin–orbit levels of a strained layer in the DFT code, 2 runs (20 atoms): 280 to 323 s each on 16 vCPUs (Intel Xeon).", "r²SCAN relaxation of the superlattice (120 atoms): 313 s on 16 vCPUs (AMD EPYC)."]}